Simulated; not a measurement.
{"series": "The ions of IrH(PF3)ₙ, in the gas", "what_changes": "the number of PF3 ligands, n", "about": "These values are gathered from the members' own records, and the series may have further members that aren't given here. A pair of members is compared in the methods that have both. The methods disagree on it if two put it in opposite orders, each by more than any stated margin, and it's otherwise too close to tell if one is within that margin. Signs are counted likewise. A percentage is null where the mean size is within the margin. Agreement between methods doesn't show that they're right.", "quantities": [{"quantity": "the vertical ionisation energy, in eV", "methods_and_checks": ["Single points in PySCF, in a triple-zeta basis with diffuse functions (quadruple zeta for CCSD(T)), on ωB97X-D3(BJ) structures, with a shared spin–orbit shift and, unless the value is vertical, zero-point energy. A member may never have been made. The check that follows covers only the members that are marked as within it. On 24 measured vertical ionisation energies of transition metals' compounds (d⁰ and d¹⁰ halides and oxides, metallocenes and two carbonyls), ωB97M-V is off by a mean of 0.22 eV (2.3%), which passes the limit of 5% that was set beforehand, as do its trends."], "members": [{"member": "IrH", "ωB97M-V": 8.81, "PBE0-D3(BJ)": 8.82, "r²SCAN-D4": 8.83, "B2GP-PLYP-D3(BJ)": 8.82, "CCSD(T)": 8.74}, {"member": "IrH(PF3)", "ωB97M-V": 8.09, "PBE0-D3(BJ)": 8.15, "r²SCAN-D4": 8.16, "B2GP-PLYP-D3(BJ)": 8.36, "CCSD(T)": 8.37}, {"member": "IrH(PF3)2", "ωB97M-V": 8.88, "PBE0-D3(BJ)": 8.96, "r²SCAN-D4": 8.9, "B2GP-PLYP-D3(BJ)": 9.21}, {"member": "IrH(PF3)3", "ωB97M-V": 8.87, "PBE0-D3(BJ)": 8.9, "r²SCAN-D4": 8.88, "B2GP-PLYP-D3(BJ)": 9.2}, {"member": "IrH(PF3)4", "ωB97M-V": 9.45, "PBE0-D3(BJ)": 9.36, "r²SCAN-D4": 9.18, "B2GP-PLYP-D3(BJ)": 9.61}], "agreement": {"margin": 0.05, "all methods": {"on_each_member's_sign": {"agree": 5, "disagree": 0}, "on_each_pair's_order": {"agree": 8, "disagree": 0, "too_close_to_tell": 2}}, "PBE0-D3(BJ) against ωB97M-V": {"on_each_member's_sign": {"agree": 5, "disagree": 0}, "on_each_pair's_order": {"agree": 9, "disagree": 0, "too_close_to_tell": 1}, "mean_difference": 0.018, "mean_absolute_difference_as_percent_of_the_mean_size": 0.6, "mean_absolute_difference_in_changes_between_members_as_percent_of_their_mean_size": 14.0}, "r²SCAN-D4 against ωB97M-V": {"on_each_member's_sign": {"agree": 5, "disagree": 0}, "on_each_pair's_order": {"agree": 8, "disagree": 0, "too_close_to_tell": 2}, "mean_difference": -0.03, "mean_absolute_difference_as_percent_of_the_mean_size": 0.9, "mean_absolute_difference_in_changes_between_members_as_percent_of_their_mean_size": 24.7}, "B2GP-PLYP-D3(BJ) against ωB97M-V": {"on_each_member's_sign": {"agree": 5, "disagree": 0}, "on_each_pair's_order": {"agree": 9, "disagree": 0, "too_close_to_tell": 1}, "mean_difference": 0.22, "mean_absolute_difference_as_percent_of_the_mean_size": 2.5, "mean_absolute_difference_in_changes_between_members_as_percent_of_their_mean_size": 29.0}, "CCSD(T) against ωB97M-V": {"on_each_member's_sign": {"agree": 2, "disagree": 0}, "on_each_pair's_order": {"agree": 1, "disagree": 0}, "mean_difference": 0.105, "mean_absolute_difference_as_percent_of_the_mean_size": 2.1, "mean_absolute_difference_in_changes_between_members_as_percent_of_their_mean_size": 48.6}}}, {"quantity": "the adiabatic ionisation energy, in eV", "methods_and_checks": ["Single points in PySCF, in a triple-zeta basis with diffuse functions (quadruple zeta for CCSD(T)), on ωB97X-D3(BJ) structures, with a shared spin–orbit shift and, unless the value is vertical, zero-point energy. A member may never have been made. Each ion has the lowest form that any start reached. Other isomers weren't searched for, and may lie lower. The check that follows covers only the members that are marked as within it. On 23 measured adiabatic ionisation energies of transition metals' compounds (small oxides, carbonyls, Cp compounds and three monofluorides), ωB97M-V is off by a mean of 0.22 eV (2.9%), which passes the limit of 5% that was set beforehand, as do its trends."], "members": [{"member": "IrH", "ωB97M-V": 8.81, "PBE0-D3(BJ)": 8.82, "r²SCAN-D4": 8.83, "B2GP-PLYP-D3(BJ)": 8.82, "CCSD(T)": 8.74}, {"member": "IrH(PF3)", "ωB97M-V": 7.82, "PBE0-D3(BJ)": 7.9, "r²SCAN-D4": 7.95, "B2GP-PLYP-D3(BJ)": 8.1, "CCSD(T)": 8.09}, {"member": "IrH(PF3)2", "ωB97M-V": 7.85, "PBE0-D3(BJ)": 7.94, "r²SCAN-D4": 8.01, "B2GP-PLYP-D3(BJ)": 8.14}, {"member": "IrH(PF3)3", "ωB97M-V": 8.25, "PBE0-D3(BJ)": 8.3, "r²SCAN-D4": 8.34, "B2GP-PLYP-D3(BJ)": 8.57}, {"member": "IrH(PF3)4", "ωB97M-V": 8.26, "PBE0-D3(BJ)": 8.19, "r²SCAN-D4": 8.11, "B2GP-PLYP-D3(BJ)": 8.36}], "agreement": {"margin": 0.05, "all methods": {"on_each_member's_sign": {"agree": 5, "disagree": 0}, "on_each_pair's_order": {"agree": 8, "disagree": 0, "too_close_to_tell": 2}}, "PBE0-D3(BJ) against ωB97M-V": {"on_each_member's_sign": {"agree": 5, "disagree": 0}, "on_each_pair's_order": {"agree": 8, "disagree": 0, "too_close_to_tell": 2}, "mean_difference": 0.032, "mean_absolute_difference_as_percent_of_the_mean_size": 0.7, "mean_absolute_difference_in_changes_between_members_as_percent_of_their_mean_size": 16.3}, "r²SCAN-D4 against ωB97M-V": {"on_each_member's_sign": {"agree": 5, "disagree": 0}, "on_each_pair's_order": {"agree": 8, "disagree": 0, "too_close_to_tell": 2}, "mean_difference": 0.05, "mean_absolute_difference_as_percent_of_the_mean_size": 1.3, "mean_absolute_difference_in_changes_between_members_as_percent_of_their_mean_size": 30.5}, "B2GP-PLYP-D3(BJ) against ωB97M-V": {"on_each_member's_sign": {"agree": 5, "disagree": 0}, "on_each_pair's_order": {"agree": 8, "disagree": 0, "too_close_to_tell": 2}, "mean_difference": 0.2, "mean_absolute_difference_as_percent_of_the_mean_size": 2.4, "mean_absolute_difference_in_changes_between_members_as_percent_of_their_mean_size": 33.9}, "CCSD(T) against ωB97M-V": {"on_each_member's_sign": {"agree": 2, "disagree": 0}, "on_each_pair's_order": {"agree": 1, "disagree": 0}, "mean_difference": 0.1, "mean_absolute_difference_as_percent_of_the_mean_size": 2.0, "mean_absolute_difference_in_changes_between_members_as_percent_of_their_mean_size": 34.3}}}, {"quantity": "the adiabatic electron affinity, in eV", "methods_and_checks": ["Single points in PySCF, in a triple-zeta basis with diffuse functions (quadruple zeta for CCSD(T)), on ωB97X-D3(BJ) structures, with a shared spin–orbit shift and, unless the value is vertical, zero-point energy. A member may never have been made. Each ion has the lowest form that any start reached. Other isomers weren't searched for, and may lie lower. The check that follows covers only the members that are marked as within it. On 36 measured adiabatic electron affinities of transition metals' compounds (mostly oxides and carbonyls, with only two halides), ωB97M-V is off by a mean of 0.20 eV (9.8%), which passes the limit of 12% that was set beforehand, as do its trends."], "members": [{"member": "IrH", "note": "The spin–orbit shift, which is only rough for a transition metal's ions, is 0.11 eV for this value. In the reference determinant of B2GP-PLYP-D3(BJ), IrH⁻ is a mixture of spins (⟨S²⟩ is 1.06, against 0.75 for a pure doublet), which makes B2GP-PLYP-D3(BJ) less sure.", "ωB97M-V": 1.14, "PBE0-D3(BJ)": 1.19, "r²SCAN-D4": 1.3, "B2GP-PLYP-D3(BJ)": 1.18, "CCSD(T)": 1.42}, {"member": "IrH(PF3)", "note": "The spin–orbit shift, which is only rough for a transition metal's ions, is 0.32 eV for this value.", "ωB97M-V": 2.32, "PBE0-D3(BJ)": 2.2, "r²SCAN-D4": 2.19, "B2GP-PLYP-D3(BJ)": 2.22, "CCSD(T)": 2.14}, {"member": "IrH(PF3)2", "ωB97M-V": 2.1, "PBE0-D3(BJ)": 2.12, "r²SCAN-D4": 2.23, "B2GP-PLYP-D3(BJ)": 2.2}, {"member": "IrH(PF3)3", "ωB97M-V": 2.15, "PBE0-D3(BJ)": 2.18, "r²SCAN-D4": 2.26, "B2GP-PLYP-D3(BJ)": 2.15}, {"member": "IrH(PF3)4", "ωB97M-V": 0.79, "PBE0-D3(BJ)": 0.91, "r²SCAN-D4": 1.03, "B2GP-PLYP-D3(BJ)": 0.81}], "agreement": {"margin": 0.05, "all methods": {"on_each_member's_sign": {"agree": 5, "disagree": 0}, "on_each_pair's_order": {"agree": 7, "disagree": 1, "too_close_to_tell": 2}}, "PBE0-D3(BJ) against ωB97M-V": {"on_each_member's_sign": {"agree": 5, "disagree": 0}, "on_each_pair's_order": {"agree": 8, "disagree": 0, "too_close_to_tell": 2}, "mean_difference": 0.02, "mean_absolute_difference_as_percent_of_the_mean_size": 4.0, "mean_absolute_difference_in_changes_between_members_as_percent_of_their_mean_size": 12.5}, "r²SCAN-D4 against ωB97M-V": {"on_each_member's_sign": {"agree": 5, "disagree": 0}, "on_each_pair's_order": {"agree": 7, "disagree": 1, "too_close_to_tell": 2}, "mean_difference": 0.102, "mean_absolute_difference_as_percent_of_the_mean_size": 9.1, "mean_absolute_difference_in_changes_between_members_as_percent_of_their_mean_size": 19.4}, "B2GP-PLYP-D3(BJ) against ωB97M-V": {"on_each_member's_sign": {"agree": 5, "disagree": 0}, "on_each_pair's_order": {"agree": 8, "disagree": 0, "too_close_to_tell": 2}, "mean_difference": 0.012, "mean_absolute_difference_as_percent_of_the_mean_size": 3.1, "mean_absolute_difference_in_changes_between_members_as_percent_of_their_mean_size": 10.8}, "CCSD(T) against ωB97M-V": {"on_each_member's_sign": {"agree": 2, "disagree": 0}, "on_each_pair's_order": {"agree": 1, "disagree": 0}, "mean_difference": 0.05, "mean_absolute_difference_as_percent_of_the_mean_size": 13.3, "mean_absolute_difference_in_changes_between_members_as_percent_of_their_mean_size": 39.0}}}, {"quantity": "the peak of the total cross section for ionisation by electrons, in Å²", "methods_and_checks": ["The binary-encounter-Bethe (BEB) model, on PySCF's Hartree–Fock orbitals with its threshold moved to DFT's ionisation energy, or on G₀W₀'s levels from ωB97X-D3(BJ). Both have core potentials beyond Ne. On 1 measured peak cross section of a transition metal's compound, BEB on Hartree–Fock's levels is off by 0.30 Å² (2.0%), but that is too few to judge."], "members": [{"member": "IrH", "BEB on Hartree–Fock's levels": 7.54, "BEB on G₀W₀'s levels": 8.66}, {"member": "IrH(PF3)", "BEB on Hartree–Fock's levels": 12.1, "BEB on G₀W₀'s levels": 14.3}, {"member": "IrH(PF3)2", "BEB on Hartree–Fock's levels": 16.3, "BEB on G₀W₀'s levels": 19.3}, {"member": "IrH(PF3)3", "BEB on Hartree–Fock's levels": 20.2, "BEB on G₀W₀'s levels": 24.4}, {"member": "IrH(PF3)4", "BEB on Hartree–Fock's levels": 24.2, "BEB on G₀W₀'s levels": 29.4}], "agreement": {"BEB on G₀W₀'s levels against BEB on Hartree–Fock's levels": {"on_each_member's_sign": {"agree": 5, "disagree": 0}, "on_each_pair's_order": {"agree": 10, "disagree": 0}, "mean_difference": 3.14, "mean_absolute_difference_as_percent_of_the_mean_size": 19.6, "mean_absolute_difference_in_changes_between_members_as_percent_of_their_mean_size": 24.5}}}, {"quantity": "the mean static electronic polarisability, in Å³", "methods_and_checks": ["ωB97M-V without its VV10 term, in PySCF, with all electrons in x2c-TZVPPall and diffuse functions. The polarisability is the electronic part alone, from the dipole in small static fields. The check that follows covers only the members that are marked as within it. On 16 measured polarisabilities (of hydrides, halides, three metallocenes and OsO4), ωB97M-V is off by a mean of 0.31 Å³ (3.6%), which passes the limit of 6% that was set beforehand, as do its trends."], "members": [{"member": "IrH", "ωB97M-V": 6.02}, {"member": "IrH(PF3)", "ωB97M-V": 9.69}, {"member": "IrH(PF3)2", "ωB97M-V": 13.3}, {"member": "IrH(PF3)3", "ωB97M-V": 16.4}, {"member": "IrH(PF3)4", "ωB97M-V": 19.4}]}]}